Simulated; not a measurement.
{"formula": "BaMgCdBr6", "space_group": "P-31c", "property": "effective masses", "method": {"name": "r²SCAN+rVV10 without spin–orbit coupling or phonons, as the bare bands' conductivity masses, averaged over each edge's carriers at 300 K", "program": "The DFT code and BoltzTraP2 26.3.1", "known_error": "We have no test on bands as narrow as its holes', whose masses depend strongly on the functional, and whose real carriers often hop as small polarons, while in our tests the electrons' masses of 12 semiconductors were 8% off HSE06's."}, "notes": ["A carrier's mass is the harmonic mean over directions.", "The distance to the next band is the least at one k-point, among the states within 0.1 eV of the edge.", "Spin–orbit coupling splits a degenerate valence top, and can make the holes' density-of-states mass lighter.", "The remaining notes are on the crystal's structure and ground state.", "The gap of a halide in r²SCAN+rVV10 is typically 25 to 35% too narrow, by our tests."], "structure": {"cell": {"a": 7.041, "c": 13.72}, "sites": [["Ba", "2b", 0, 0, 0], ["Mg", "2c", "1/3", "2/3", 0.25], ["Cd", "2d", "2/3", "1/3", 0.25], ["Br", "12i", 0.0101, 0.3754, 0.1362]], "relaxed_in": "r²SCAN+rVV10", "starting_structure": "a calculated one from the Alexandria database"}, "values": {"electron_mass_mₑ": 0.47, "electron_masses_by_direction_mₑ": {"in the ab plane": 0.44, "along c": 0.54}, "electron_density_of_states_mass_mₑ": 0.45, "effective_density_of_conduction_states_at_300_K_per_cm3": 7.5e+18, "conduction_bottom_at": "Γ", "distance_to_the_next_conduction_band_eV": 0.3, "hole_mass_mₑ": 5.7, "hole_masses_by_direction_mₑ": {"in the ab plane": 4.4, "along c": 13}, "hole_density_of_states_mass_mₑ": 11, "effective_density_of_valence_states_at_300_K_per_cm3": 8.8e+20, "valence_top_at": "Γ", "distance_to_the_next_valence_band_eV": 0.0}, "ground_state": {"method": "r²SCAN+rVV10", "program": "dft", "energy_above_hull_meV_per_atom": 60, "magnetic_order": "none"}, "notes_on_the_results": {"notes": ["Two bands meet at the valence top, to within 5 meV."]}, "run_times": {"this_property": ["r²SCAN+rVV10 single point with band energies, 5 runs (18 atoms, 32 k-points): from 11 s (bands at 17 k-points) to 59 s (bands at 320 k-points) on 16 vCPUs (Intel Xeon), summing to 2.9 min.", "r²SCAN+rVV10 single point with band energies (18 atoms, 32 k-points, bands at 3 k-points): 18 s on 4 vCPUs (Intel Xeon).", "BoltzTraP2, band interpolation and Boltzmann transport (18 atoms, 13 bands, 355 irreducible k-points): 18 s on 4 vCPUs (Intel Xeon).", "Together these used 49 vCPU-minutes."]}}